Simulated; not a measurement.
{"material": "β-Al₁.₂₅In₀.₅Ga₀.₂₅O₃/β-Al₀.₇₅Ga₁.₂₅O₃ on β-Al₀.₇₅Ga₁.₂₅O₃(001)", "family": "junctions of β-Ga₂O₃'s alloys", "design": {"substrate": "beta-Al0.75Ga1.25O3", "face": "001", "first": "beta-Al1.25In0.5Ga0.25O3", "second": "beta-Al0.75Ga1.25O3"}, "junction": "β-Al₁.₂₅In₀.₅Ga₀.₂₅O₃/β-Al₀.₇₅Ga₁.₂₅O₃ on β-Al₀.₇₅Ga₁.₂₅O₃(001)", "structure": "β-gallia", "substrate": "β-Al₀.₇₅Ga₁.₂₅O₃", "face": "(001)", "method": {"program": "dft", "version": "0.2.0 for most permittivities and relaxations of superlattices", "settings": "PAW at 520 eV. Each layer is relaxed in r²SCAN as a strained bulk crystal. Its band edges are those of a dielectric-dependent hybrid, which is PBE0 with its share of exact exchange set once to the inverse of the layer's electronic permittivity in r²SCAN. r²SCAN adds the shifts from a finer k-mesh and from spin–orbit coupling. The potentials at the atoms of an r²SCAN superlattice line up the two layers, whose middles are held while the interfaces relax, and the barriers are the mean of its two interfaces'."}, "check_against_measurements": {"summary": "The barrier for electrons was compared with 10 measured junctions of β-(Al,Ga)₂O₃ on β-Ga₂O₃ (Bhuiyan et al., 2020, 2021 and 2023; Wakabayashi et al., 2018), each a valence offset from photoemission plus measured gaps, with up to 52% Al, which was rounded to eighths. Its mean error was 0.07 eV in a value and 0.12 eV in a change between two junctions, but nine of the ten come from one laboratory and are uncertain by 0.15 to 0.2 eV, and four are on (100), which isn't offered here since its calculated value depends by up to 0.2 eV on where the alloy's cell is cut. The barrier for holes, on which the type of alignment rests, failed its check, and the face's effect, alloys with In or more Al, other substrates and the gaps are unchecked.", "properties": {"barrier for electrons": {"bar": "met", "least_change_taken_as_resolved": "0.2 eV"}}, "failed": {"barrier for holes": "an error in a change of 0.133 eV, against a bar of 0.06 and 0.125 for predicting no change"}}, "warnings": "An alloy is one small ordered cell, the interfaces are undoped, and the atoms don't vibrate. Whether a layer could be grown, or would relax its strain, separate or take another structure, is untested.", "definitions": "The barrier for electrons is the second layer's conduction edge less the first's, and that for holes is the first's valence edge less the second's. Of the four methods, the last is the result, and the only one that the check against measurements speaks of. The substrate only sets the lattice in the plane. Strain is positive under tension, against a lattice that in an alloy is interpolated linearly between calculated ones.", "barriers_from_the_first_layer_into_the_second_eV": {"r²SCAN": {"electrons": 0.204, "holes": 0.155}, "HSE06": {"electrons": 0.274, "holes": 0.158}, "dielectric-dependent hybrid": {"electrons": 0.251, "holes": 0.085}, "that hybrid with spin–orbit coupling": {"electrons": 0.251, "holes": 0.085}}, "calculated_alignment": "between straddling and staggered, as one barrier is under 0.1 eV", "layers": [{"material": "β-Al₁.₂₅In₀.₅Ga₀.₂₅O₃", "is_an_ordered_model_of_an_alloy": true, "strains_along_the_cell_vectors_in_the_plane_percent": [-2.05, -2.0], "principal_strains_in_the_plane_percent": [-2.05, -2.0], "strain_along_the_growth_percent": 1.86, "mean_bonds_A": {"In–O": 2.123, "Al–O": 1.954, "Al–O in tetrahedra": 1.774, "Ga–O in tetrahedra": 1.814}, "electronic_permittivity_r2scan": 3.33, "share_of_exact_exchange": 0.301, "orbitals_of_the_edges_r2scan": {"valence": {"O 2s": 0.006, "O 2p": 0.97, "Al 3p": 0.017}, "conduction": {"O 2s": 0.273, "O 2p": 0.123, "In 5s": 0.273, "In 5p": 0.024, "Al 3s": 0.163, "Al 3p": 0.009, "Ga 4s": 0.136}}, "gap_eV": {"r²SCAN": 3.298, "HSE06": 4.358, "dielectric-dependent hybrid": 5.6, "that hybrid with spin–orbit coupling": 5.601}, "structure_before_relaxing_A": {"symbols": ["O", "O", "O", "O", "O", "O", "O", "O", "O", "O", "O", "O", "In", "Al", "In", "Al", "Al", "Al", "Al", "Ga"], "cell": [[12.086, 0.0, 0.0], [0.0, 2.991, 0.0], [-1.318618, 0.0, 5.717481]], "positions": [[1.849142, 0.0, 0.628923], [7.892142, 1.4955, 0.628923], [5.655771, 0.0, 1.469392], [11.698771, 1.4955, 1.469392], [9.418886, 0.0, 2.498539], [3.375886, 1.4955, 2.498539], [1.348496, 0.0, 3.218942], [7.391496, 1.4955, 3.218942], [5.111611, 0.0, 4.248088], [-0.931389, 1.4955, 4.248088], [8.91824, 0.0, 5.088558], [2.87524, 1.4955, 5.088558], [7.562714, 0.0, 1.795289], [1.519714, 1.4955, 1.795289], [3.204668, 0.0, 3.922192], [9.247668, 1.4955, 3.922192], [10.727943, 0.0, 1.172084], [4.684943, 1.4955, 1.172084], [0.039439, 0.0, 4.545397], [6.082439, 1.4955, 4.545397]]}, "structure_after_relaxing_A": {"symbols": ["O", "O", "O", "O", "O", "O", "O", "O", "O", "O", "O", "O", "In", "Al", "In", "Al", "Al", "Al", "Al", "Ga"], "cell": [[12.086, 0.0, 0.0], [0.0, 2.991, 0.0], [-1.265939, 0.0, 5.752917]], "positions": [[1.672582, -0.0, 0.565214], [8.081251, 1.4955, 0.602016], [5.483198, -0.0, 1.419561], [11.649724, 1.4955, 1.4296], [9.646263, 0.0, 2.629446], [3.247289, 1.4955, 2.273812], [1.176002, -0.0, 3.12441], [7.605404, 1.4955, 3.456544], [5.272762, 0.0, 4.269869], [-0.822863, 1.4955, 4.317723], [9.150696, 0.0, 5.178617], [2.80215, 1.4955, 5.22013], [7.57491, 0.0, 1.937122], [1.375554, 1.4955, 1.697661], [3.199449, -0.0, 3.838274], [9.459045, 1.4955, 4.037632], [10.758209, 0.0, 1.186619], [4.577634, 1.4955, 1.115994], [0.054295, -0.0, 4.562649], [6.237051, 1.4955, 4.666276]]}}, {"material": "β-Al₀.₇₅Ga₁.₂₅O₃", "is_an_ordered_model_of_an_alloy": true, "strains_along_the_cell_vectors_in_the_plane_percent": [0.0, 0.0], "principal_strains_in_the_plane_percent": [-0.0, 0.0], "strain_along_the_growth_percent": -0.12, "mean_bonds_A": {"Al–O": 1.936, "Ga–O": 1.987, "Ga–O in tetrahedra": 1.843}, "electronic_permittivity_r2scan": 3.45, "share_of_exact_exchange": 0.29, "orbitals_of_the_edges_r2scan": {"valence": {"O 2p": 0.98, "Ga 4p": 0.008}, "conduction": {"O 2s": 0.309, "O 2p": 0.052, "Al 3s": 0.131, "Ga 4s": 0.496, "Ga 4p": 0.011}}, "gap_eV": {"r²SCAN": 3.657, "HSE06": 4.79, "dielectric-dependent hybrid": 5.936, "that hybrid with spin–orbit coupling": 5.937}, "structure_before_relaxing_A": {"symbols": ["O", "O", "O", "O", "O", "O", "O", "O", "O", "O", "O", "O", "Al", "Al", "Al", "Ga", "Ga", "Ga", "Ga", "Ga"], "cell": [[12.086, 0.0, 0.0], [0.0, 2.991, 0.0], [-1.378429, 0.0, 5.569971]], "positions": [[1.842563, 0.0, 0.612697], [7.885563, 1.4955, 0.612697], [5.6404, 0.0, 1.431483], [11.6834, 1.4955, 1.431483], [9.392749, 0.0, 2.434077], [3.349749, 1.4955, 2.434077], [1.314823, 0.0, 3.135894], [7.357823, 1.4955, 3.135894], [5.067172, 0.0, 4.138489], [-0.975828, 1.4955, 4.138489], [8.865009, 0.0, 4.957274], [2.822009, 1.4955, 4.957274], [7.543933, 0.0, 1.748971], [1.500933, 1.4955, 1.748971], [3.163638, 0.0, 3.821], [9.206638, 1.4955, 3.821], [10.715682, 0.0, 1.141844], [4.672682, 1.4955, 1.141844], [-0.008111, 0.0, 4.428127], [6.034889, 1.4955, 4.428127]]}, "structure_after_relaxing_A": {"symbols": ["O", "O", "O", "O", "O", "O", "O", "O", "O", "O", "O", "O", "Al", "Al", "Al", "Ga", "Ga", "Ga", "Ga", "Ga"], "cell": [[12.086, 0.0, 0.0], [0.0, 2.991, 0.0], [-1.407807, 0.0, 5.5634]], "positions": [[1.835889, -0.0, 0.670861], [7.821627, 1.4955, 0.634397], [5.668664, 0.0, 1.426288], [11.758487, 1.4955, 1.457143], [9.334858, -0.0, 2.393443], [3.313077, 1.4955, 2.437972], [1.347938, 0.0, 3.127194], [7.315649, 1.4955, 3.090827], [4.972767, -0.0, 4.112704], [-0.989107, 1.4955, 4.137924], [8.827507, -0.0, 4.968665], [2.811166, 1.4955, 4.903993], [7.50264, 0.0, 1.741779], [1.508095, 1.4955, 1.780607], [3.153061, 0.0, 3.79119], [9.191885, 1.4955, 3.804368], [10.735992, 0.0, 1.164483], [4.650844, 1.4955, 1.124134], [0.026478, 0.0, 4.449962], [5.99441, 1.4955, 4.41607]]}}], "superlattice": {"thicknesses_A": {"β-Al₀.₇₅Ga₁.₂₅O₃": 13.9, "β-Al₁.₂₅In₀.₅Ga₀.₂₅O₃": 14.4}, "atoms_held": [1, 4, 7, 10, 13, 16, 19, 21, 23, 25, 26, 28, 31, 34, 37, 39, 41, 44, 46, 48, 51, 53, 54, 56, 58, 60, 63, 66, 69, 72, 75, 78, 80, 82, 85, 88, 91, 93, 95, 98], "structure_before_relaxing_A": {"symbols": ["O", "O", "O", "O", "O", "O", "O", "O", "O", "O", "O", "O", "O", "O", "O", "O", "O", "O", "O", "O", "O", "O", "O", "O", "O", "O", "O", "O", "O", "O", "Al", "Al", "Al", "Al", "Al", "Al", "Al", "Al", "Ga", "Ga", "Ga", "Ga", "Ga", "Ga", "Ga", "Ga", "Ga", "Ga", "Ga", "Ga", "O", "O", "O", "O", "O", "O", "O", "O", "O", "O", "O", "O", "O", "O", "O", "O", "O", "O", "O", "O", "O", "O", "O", "O", "O", "O", "O", "O", "O", "O", "In", "In", "Al", "Al", "In", "In", "In", "Al", "Al", "Al", "Al", "Al", "Al", "Al", "Al", "Al", "Al", "Ga", "Ga", "Ga"], "cell": [[12.086, 0.0, 0.0], [0.0, 2.991, 0.0], [5.401635, 0.0, 28.290793]], "positions": [[1.835889, 0.0, 0.670861], [12.514082, 0.0, 6.234261], [11.106275, 0.0, 11.797661], [7.821627, 1.4955, 0.634397], [6.41382, 1.4955, 6.197797], [5.006013, 1.4955, 11.761197], [5.668664, 0.0, 1.426288], [4.260857, 0.0, 6.989688], [2.85305, 0.0, 12.553088], [11.758487, 1.4955, 1.457143], [10.35068, 1.4955, 7.020543], [8.942873, 1.4955, 12.583943], [9.334858, 0.0, 2.393443], [7.927051, 0.0, 7.956843], [6.519244, 0.0, 13.520243], [3.313077, 1.4955, 2.437972], [1.90527, 1.4955, 8.001372], [12.583463, 1.4955, 13.564772], [1.347938, 0.0, 3.127194], [12.026131, 0.0, 8.690594], [7.315649, 1.4955, 3.090827], [5.907842, 1.4955, 8.654227], [4.972767, 0.0, 4.112704], [3.56496, 0.0, 9.676104], [11.096893, 1.4955, 4.137924], [9.689086, 1.4955, 9.701324], [8.827507, 0.0, 4.968665], [7.4197, 0.0, 10.532065], [2.811166, 1.4955, 4.903993], [13.489359, 1.4955, 10.467393], [7.50264, 0.0, 1.741779], [6.094833, 0.0, 7.305179], [4.687026, 0.0, 12.868579], [1.508095, 1.4955, 1.780607], [12.186288, 1.4955, 7.344007], [10.778481, 1.4955, 12.907407], [3.153061, 0.0, 3.79119], [13.831254, 0.0, 9.35459], [9.191885, 1.4955, 3.804368], [7.784078, 1.4955, 9.367768], [10.735992, 0.0, 1.164483], [9.328185, 0.0, 6.727883], [7.920378, 0.0, 12.291283], [4.650844, 1.4955, 1.124134], [3.243037, 1.4955, 6.687534], [13.92123, 1.4955, 12.250934], [12.112478, 0.0, 4.449962], [10.704671, 0.0, 10.013362], [5.99441, 1.4955, 4.41607], [4.586603, 1.4955, 9.97947], [9.606095, 0.0, 17.350173], [8.340156, 0.0, 23.10309], [3.928764, 1.4955, 17.386975], [14.748825, 1.4955, 23.139892], [13.416711, 0.0, 18.20452], [12.150772, 0.0, 23.957437], [7.497237, 1.4955, 18.214559], [6.231298, 1.4955, 23.967476], [5.493776, 0.0, 19.414405], [16.313837, 0.0, 25.167322], [11.180802, 1.4955, 19.058771], [9.914863, 1.4955, 24.811688], [10.375454, 0.0, 14.156452], [9.109515, 0.0, 19.909369], [7.843576, 0.0, 25.662286], [4.718856, 1.4955, 14.488586], [15.538917, 1.4955, 20.241503], [14.272978, 1.4955, 25.99442], [14.472214, 0.0, 15.301911], [13.206275, 0.0, 21.054828], [11.940336, 0.0, 26.807745], [8.376589, 1.4955, 15.349765], [7.11065, 1.4955, 21.102682], [5.844711, 1.4955, 26.855599], [6.264148, 0.0, 16.210659], [4.998209, 0.0, 21.963576], [15.81827, 0.0, 27.716493], [12.001602, 1.4955, 16.252172], [10.735663, 1.4955, 22.005089], [9.469724, 1.4955, 27.758006], [15.508423, 0.0, 18.722081], [14.242484, 0.0, 24.474998], [9.309067, 1.4955, 18.48262], [8.043128, 1.4955, 24.235537], [12.398901, 0.0, 14.870316], [11.132962, 0.0, 20.623233], [9.867023, 0.0, 26.37615], [6.572497, 1.4955, 15.069674], [5.306558, 1.4955, 20.822591], [16.126619, 1.4955, 26.575508], [6.605722, 0.0, 17.971578], [5.339783, 0.0, 23.724495], [12.511147, 1.4955, 17.900953], [11.245208, 1.4955, 23.65387], [9.253747, 0.0, 15.594691], [7.987808, 0.0, 21.347608], [6.721869, 0.0, 27.100525], [3.350503, 1.4955, 15.698318], [14.170564, 1.4955, 21.451235], [12.904625, 1.4955, 27.204152]]}, "structure_after_relaxing_A": {"symbols": ["O", "O", "O", "O", "O", "O", "O", "O", "O", "O", "O", "O", "O", "O", "O", "O", "O", "O", "O", "O", "O", "O", "O", "O", "O", "O", "O", "O", "O", "O", "Al", "Al", "Al", "Al", "Al", "Al", "Al", "Al", "Ga", "Ga", "Ga", "Ga", "Ga", "Ga", "Ga", "Ga", "Ga", "Ga", "Ga", "Ga", "O", "O", "O", "O", "O", "O", "O", "O", "O", "O", "O", "O", "O", "O", "O", "O", "O", "O", "O", "O", "O", "O", "O", "O", "O", "O", "O", "O", "O", "O", "In", "In", "Al", "Al", "In", "In", "In", "Al", "Al", "Al", "Al", "Al", "Al", "Al", "Al", "Al", "Al", "Ga", "Ga", "Ga"], "cell": [[12.086, 0.0, 0.0], [0.0, 2.991, 0.0], [5.401635, 0.0, 28.290793]], "positions": [[1.738769, -0.0, 0.56497], [12.514082, 0.0, 6.234261], [11.053683, -0.0, 11.792995], [7.894864, 1.4955, 0.717686], [6.41382, 1.4955, 6.197797], [5.058399, 1.4955, 11.796108], [5.719931, 0.0, 1.407885], [4.260857, 0.0, 6.989688], [2.93381, 0.0, 12.641478], [11.725777, 1.4955, 1.48505], [10.35068, 1.4955, 7.020543], [8.903196, 1.4955, 12.531564], [9.358149, 0.0, 2.414264], [7.927051, 0.0, 7.956843], [6.610834, -0.0, 13.630432], [3.289209, 1.4955, 2.423345], [1.90527, 1.4955, 8.001372], [12.585506, 1.4955, 13.419554], [1.338338, 0.0, 3.104702], [12.026131, 0.0, 8.690594], [7.325646, 1.4955, 3.116424], [5.907842, 1.4955, 8.654227], [4.968156, 0.0, 4.083053], [3.56496, 0.0, 9.676104], [11.100554, 1.4955, 4.167652], [9.689086, 1.4955, 9.701324], [8.827507, 0.0, 4.968665], [7.39245, -0.0, 10.524839], [2.811166, 1.4955, 4.903993], [13.525289, 1.4955, 10.474607], [7.538479, -0.0, 1.813479], [6.094833, 0.0, 7.305179], [4.805432, 0.0, 12.942484], [1.482283, 1.4955, 1.701093], [12.186288, 1.4955, 7.344007], [10.705278, 1.4955, 12.886574], [3.121535, -0.0, 3.7827], [13.831254, 0.0, 9.35459], [9.222851, 1.4955, 3.817318], [7.784078, 1.4955, 9.367768], [10.734038, 0.0, 1.128633], [9.328185, 0.0, 6.727883], [7.896249, -0.0, 12.289043], [4.674348, 1.4955, 1.191994], [3.243037, 1.4955, 6.687534], [14.022961, 1.4955, 12.231422], [12.112478, 0.0, 4.449962], [10.695262, -0.0, 10.011136], [5.99441, 1.4955, 4.41607], [4.603464, 1.4955, 10.001863], [9.581588, -0.0, 17.347092], [8.340156, 0.0, 23.10309], [3.995336, 1.4955, 17.389008], [14.748825, 1.4955, 23.139892], [13.416711, 0.0, 18.20452], [12.146301, 0.0, 23.941358], [7.497237, 1.4955, 18.214559], [6.230935, 1.4955, 23.980675], [5.493776, 0.0, 19.414405], [16.311459, 0.0, 25.152622], [11.180802, 1.4955, 19.058771], [9.920867, 1.4955, 24.819657], [10.449362, -0.0, 14.246103], [9.109515, 0.0, 19.909369], [7.855648, 0.0, 25.667897], [4.70538, 1.4955, 14.291507], [15.538917, 1.4955, 20.241503], [14.262852, 1.4955, 25.992211], [14.542775, -0.0, 15.429073], [13.206275, 0.0, 21.054828], [11.976856, 0.0, 26.783411], [8.335343, 1.4955, 15.302138], [7.11065, 1.4955, 21.102682], [5.843789, 1.4955, 26.879918], [6.2146, -0.0, 16.181749], [4.998209, 0.0, 21.963576], [15.77209, 0.0, 27.628046], [11.982149, 1.4955, 16.294828], [10.735663, 1.4955, 22.005089], [9.467393, 1.4955, 27.770105], [15.508423, 0.0, 18.722081], [14.213012, -0.0, 24.475247], [9.309067, 1.4955, 18.48262], [8.051842, 1.4955, 24.241992], [12.502996, 0.0, 14.968049], [11.132962, 0.0, 20.623233], [9.894294, 0.0, 26.394767], [6.503933, 1.4955, 15.032703], [5.306558, 1.4955, 20.822591], [16.132559, 1.4955, 26.504715], [6.58766, -0.0, 17.962352], [5.339783, 0.0, 23.724495], [12.522121, 1.4955, 17.922344], [11.245208, 1.4955, 23.65387], [9.238009, -0.0, 15.601084], [7.987808, 0.0, 21.347608], [6.746779, 0.0, 27.10649], [3.472348, 1.4955, 15.656756], [14.170564, 1.4955, 21.451235], [12.918861, 1.4955, 27.255709]]}}, "run_times": ["r²SCAN relaxation of a strained layer in the DFT code, 2 runs (20 atoms): 28 to 31 s each on 16 vCPUs (AMD EPYC).", "r²SCAN bands and permittivity of a strained layer in the DFT code, 2 runs (20 atoms): 60 to 77 s each on 16 vCPUs (AMD EPYC).", "r²SCAN, HSE06, dielectric-dependent hybrid and spin–orbit levels of a strained layer in the DFT code, 2 runs (20 atoms): 61 to 105 s each on 16 vCPUs (AMD EPYC, Intel Xeon).", "r²SCAN relaxation of the superlattice (100 atoms): 125 s on 16 vCPUs (AMD EPYC)."]}